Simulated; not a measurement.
{"fragment": "HCO", "formula": "CHO", "covered_by": "(EtCp)*, 3 in the cell, or 1.9 a nm²", "abbreviations": {"EtCp": "ethylcyclopentadienyl, C7H9"}, "face": "Rh(111)", "about": "Part of a network of reactions for the thermal atomic layer deposition of Rh on itself. The slab was cut from the crystal at rev-vdW-DF2's lattice (a = 3.811 Å), and is 6.6 Å thick, with its lowest 50% of atoms held. In rev-vdW-DF2's tests of this slab with Cl, CO and an adatom, a finer k-mesh than the energies' moved an energy of adsorption by up to 0.01 eV (0.6%), a wider cell (where the site was the same) by 0.04 eV (2.1%), and more held layers by 0.06 eV (3.0%), where the percentages are of those energies' mean size. The clean slab has no moment in rev-vdW-DF2, but r²SCAN+rVV10 has a magnetic state that is 3 meV an atom lower, which isn't used.", "method": "Plane-wave PAW DFT in our DFT code. rev-vdW-DF2 made the structures and vibrations, from starts that learned potentials proposed, and r²SCAN+rVV10, optB88-vdW and RPBE are single points on those structures. optB88-vdW is close kin to rev-vdW-DF2, so their agreement shows little. RPBE has no dispersion, so it binds large fragments too weakly, to the slab and to each other. A star marks what is adsorbed. Energies are electronic, with no zero-point energy unless they say so. PET-MAD ran with D3 dispersion. The slab is Rh100, with its lowest 50 atoms held, in a cell of 1.57 nm² by 25 Å, with a dipole correction. Its k-mesh is 2×2 shifted for structures and 3×3 for energies, which are extrapolated from a Gaussian smearing of 0.2 eV. Each energy had a search for lower electronic states. rev-vdW-DF2's also tested for a magnet, and the other methods have spin only where it found one. In a bond or a structure the slab's atoms are marked (s) and the layer's (l), and z is from the slab's highest atom under the layer alone. Atoms count as bonded within 1.22 times the sum of their covalent radii plus 0.1 Å, and hollows of different stacking aren't told apart. Wavenumbers are with the slab held still, so by the reduced mass the stretch of a bond to one of its atoms is too low, by up to about half where that atom is much the lighter. The layer is held still too, so the stretch of a heavy atom's bond to one of its light atoms can be several times too low. The layer's copies are spectators, and whatever the equation names is added to them. Every structure has that same count, which stay whole on the slab but are arranged anew, and its energy is taken against the layer alone, as its own search arranged it, which needn't be the lowest way. What is added can squeeze the spectators into the rest of a small cell, which can cost more than on a wide face at this coverage. Only a metal atom that is added, bare or in a complex, may bond to spectators, and not if one of its ligands is their like. Any other bond to one counts as another species, and so as another step. Whether such a layer would form, or last at a process's temperature, isn't tested here.", "the_layer_alone_in_rev-vdW-DF2": {"copies_by_their_bonds": {"C to 1 Rh (×5)": 3}}, "known_errors": ["Against 9 binding energies of H, O and small molecules on Ru, Rh and Ir, derived from measurements, the mean absolute error was 0.33 eV (29% of the mean size) in rev-vdW-DF2, 0.49 (43%) in r²SCAN+rVV10, 0.33 (29%) in optB88-vdW and 0.29 (25%) in RPBE. In rev-vdW-DF2, all of them were too strong. RPBE's error is mostly that of NH₃ and two alkanes, which it binds too weakly or not at all. In rev-vdW-DF2, 7 differences between them of over 0.2 eV (0.61 on average) were 25% off, and 100% had the right sign. So rev-vdW-DF2 missed our pass mark (0.2 eV and 25%, with differences under 50% off and 85% right in sign). Trends between faces are barely tested. No measured case had a halogen, a precursor or a large ligand, or was on Mo or a compound.", "That check is of clean faces. Among spectators only two values were checked, water's binding among O on Ru and CO's barrier to burning among O on Rh (with 0.44 of a layer, against the measured 0.5), and the mean absolute error was 0.18 eV (20% of the mean size) in rev-vdW-DF2, 0.33 (37%) in r²SCAN+rVV10, 0.18 (21%) in optB88-vdW and 0.27 (30%) in RPBE. These are too few for a pass.", "A lower arrangement may exist. A fragment that is no step's reactant has seldom had such a start.", "Of 161 random states and tops on covered faces, a search twice as long from another seed found one lower by over 0.1 eV for 29 (18%), by 1.12 eV at most, and only a higher one for 25. It found one for 1 of the 2 that had none.", "In 14 random cases with no spin in the narrower cells, VASP's r²SCAN+rVV10 gave the saddles' heights over their two ends within 0.008 eV of this program's on average (1.0% of their mean size), and 0.04 eV at worst."], "search": "The learned potential PET-MAD relaxed 73 starts, and then 32 changes to the lowest. Some were set aside, as it broke up (8 starts); it bonded to a spectator (8 starts); a spectator broke up (2 starts). Another learned potential relaxed the lowest again. DFT relaxed 4 of the proposed structures.", "reaction": "CH4(g) + H2O(g) → HCO* + 2.5 H2(g)", "its_energy_eV": {"covered": {"rev-vdW-DF2": 1.13, "r²SCAN+rVV10": 1.21, "optB88-vdW": 1.09, "RPBE": 2.04, "range": "0.95 eV, 69% of their mean size (0.12 eV without RPBE)", "signs": "agree"}}, "in_rev-vdW-DF2": {"bonded": "C to 2 Rh; O to 1 Rh", "bonds_to_the_slab_Å": {"C1–Rh(s)": [2.06, 2.08], "O3–Rh(s)": [2.12]}, "own_bonds_Å": {"C1–H2": 1.11, "C1–O3": 1.3}, "bader_charge_e": -0.49, "bader_charges_e": {"C1": 0.49, "H2": 0.04, "O3": -1.02}, "work_function_eV": {"the_layer_alone": 3.77, "with_it": 3.83}, "wavenumbers_cm-1": "207 216 301 333 509 685 1156 1197 2809", "to_the_nearest_spectators_Å": ["O3–H(l) 2.23", "H2–H(l) 2.26", "O3–H(l) 2.60"], "structure_Å": "C1 0.00 0.00 1.39; H2 0.64 0.39 2.21; O3 -1.01 -0.73 1.77; Rh(s) 0.98 -0.97 -0.18; Rh(s) -0.34 1.34 -0.14; Rh(s) -1.73 -1.02 -0.20; H(l) -3.05 0.01 2.32; H(l) 2.80 -0.25 2.38; H(l) -1.59 -3.21 2.25"}, "notes": ["So that value says nothing of the layer's effect, and isn't given."], "run_times": ["a search for a fragment's layers with the learned potential PET-MAD (196 atoms): 5,414 s on 16 vCPUs (AMD EPYC).", "anneals by molecular dynamics, and relaxations with a learned potential, and not DFT (148 atoms): 151 s on one shared H100.", "relaxations with a learned potential, and not DFT, 2 runs (148 to 151 atoms): 2 s each on one shared H100.", "rev-vdW-DF2 relaxation of a slab in our DFT code, 9 runs (148 to 151 atoms): 173 to 813 s each on 16 vCPUs (AMD EPYC, Intel Xeon).", "rev-vdW-DF2 single point on a slab in our DFT code, with a search for lower electronic states, 5 runs (148 to 151 atoms): 108 to 2,641 s each on 16 vCPUs (AMD EPYC, Intel Xeon).", "a search for a fragment's poses with the learned potential PET-MAD (103 atoms): 408 s on 16 vCPUs (Intel Xeon).", "a search for a fragment's poses among spectators with the learned potential PET-MAD (151 atoms): 453 s on 16 vCPUs (Intel Xeon).", "r²SCAN+rVV10 single point on a slab in our DFT code, with a search for lower electronic states, 2 runs (148 to 151 atoms): 545 to 562 s each on 16 vCPUs (AMD EPYC, Intel Xeon).", "optB88-vdW single point on a slab in our DFT code, with a search for lower electronic states, 2 runs (148 to 151 atoms): 144 to 185 s each on 16 vCPUs (AMD EPYC).", "RPBE single point on a slab in our DFT code, with a search for lower electronic states, 2 runs (148 to 151 atoms): 93 to 149 s each on 16 vCPUs (AMD EPYC).", "rev-vdW-DF2 force constants of an adsorbate by finite differences in our DFT code (151 atoms): 1,159 s on 16 vCPUs (Intel Xeon)."]}